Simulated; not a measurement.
{"formula": "Cs6SI4", "space_group": "R-3c", "property": "orbital make-up of the electronic states", "method": {"name": "r²SCAN+rVV10, with Löwdin's projections of the states", "program": "our DFT code", "known_error": "In our tests on 61 crystals, our DFT code and VASP agreed within 0.05 eV on a centre and 1 point on a share nine times in ten, but another choice of orbitals often changes a share by 10 to 60% of itself, and typically moves a centre by 0.1 eV, or by 0.3 for an early metal's d and 0.7 for a metal's p."}, "notes": ["Our DFT code projects the states on free atoms' orbitals, made orthogonal by Löwdin's method, and our own script averages over energy, so counts and shares are approximate.", "A shell's centre is the mean energy of the middle 80% of its filled states, over all its element's atoms, and its marks are the means around their 10% and 90% points. Its count includes its share of the bonds, so a formally empty shell has one too.", "Energies are from the valence-band top, and states are counted down to −17 eV. A shell may have gaps between its marks, so its centre is a mean and needn't be a level. Weight in a distant band can pull a mark far out, and the centre too.", "The shares of the highest filled and the lowest empty state are means over any states that are degenerate with them. Those within 0.3 eV can differ, since a flatter band nearby can outweigh that state.", "The empty d shell of Cs isn't projected on, so the other atoms' shares take in part of that weight.", "These states are calculated without spin–orbit coupling, which would split Cs 5p and I 5p.", "The remaining notes are on the crystal's structure and ground state.", "The gap in r²SCAN+rVV10 is typically 20 to 30% too narrow, by our tests."], "caution": "Some of these results are doubtful; see the notes after them.", "values": {"filled_shells": {"Cs 5p": {"electrons_per_atom": 6.0, "centre_eV": -8.62, "lower_mark_eV": -8.9, "upper_mark_eV": -8.3}, "S 3p": {"electrons_per_atom": 5.5, "centre_eV": -0.07, "lower_mark_eV": -0.4, "upper_mark_eV": 0.0}, "I 5p": {"electrons_per_atom": 5.7, "centre_eV": -2.33, "lower_mark_eV": -2.6, "upper_mark_eV": -2.1}}, "shares_within_0.3_eV_of_the_valence_band_top_percent": {"S 3p": 88, "I 5p": 2, "the rest": 10}, "shares_within_0.3_eV_of_the_conduction_band_bottom_percent": {"I 5p": 2, "S 3p": 1, "the rest": 98}, "shares_of_the_highest_filled_state_percent": {"S 3p": 88, "I 5p": 3, "the rest": 9}, "shares_of_the_lowest_empty_state_percent": {"the rest": 100}}, "structure": {"cell": {"a": 14.526, "c": 18.663}, "sites": [["Cs", "36f", 0.0317, 0.1965, 0.3973], ["S", "6b", 0, 0, 0], ["I", "6a", 0, 0, 0.25], ["I", "18e", 0.3813, 0, 0.25]], "relaxed_in": "r²SCAN+rVV10", "starting_structure": "a calculated one from the Alexandria database"}, "ground_state": {"method": "r²SCAN+rVV10", "program": "our DFT code", "energy_above_hull_meV_per_atom": 40, "magnetic_order": "none"}, "notes_on_the_results": {"notes": ["The highest energy at which Cs 5p holds most of the states is −7.92 eV, and the next band begins 5.20 eV above that.", "The rest of the states lies in shells that aren't named, such as most elements' outer s, or in no orbital, as between the atoms. At the conduction-band bottom it is so large that the named shells are a poor description. Most metals' empty p shells aren't projected on, so their neighbours' counts and shares take in part of that weight."]}, "run_times": {"this_property": ["Our DFT code, r²SCAN+rVV10 single point with density of states (22 atoms, 3×3×3 k-mesh, 6×6×6 k-mesh for the density of states): 2.6 min on 16 vCPUs (Intel Xeon)."]}}